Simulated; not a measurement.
{"formula": "Ce2US6", "space_group": "Immm", "property": "refractive index and optical absorption", "method": {"name": "r²SCAN by independent particles, moved to HSE06's gap, without excitons, local fields, phonons or spin–orbit coupling", "program": "dft", "known_error": "We have no test on magnets, and in our tests on 54 other crystals with direct gaps over 1.2 eV, it missed the refractive index measured below the gap by 3% on average."}, "notes": ["Spin–orbit coupling, which is left out, splits a partly filled f shell, and may change the gap and this spectrum markedly.", "The onsets share the error of HSE06's gap. We have no test on such magnets, and in our tests on four magnetic dioxides of actinides HSE06 missed the measured gap by 0.3 eV on average.", "The remaining notes are on the crystal's structure and ground state.", "r²SCAN leaves the 4f electron of trivalent Ce at the Fermi level, which can make an insulator a metal. A partly filled 4f shell has several states in r²SCAN, and a calculation can end in one that is up to 0.1 eV per atom above the lowest.", "A partly filled 5f shell has several states in r²SCAN, and a calculation can end in one that is up to 0.1 eV per atom above the lowest, with another gap and another ranking of the magnetic orders.", "The ground state's moments on uranium are the spins alone, without the orbital moments that spin–orbit coupling brings. The real moments on uranium, and their order, may be quite different, or they may vanish.", "r²SCAN puts the filled 5f levels of uranium too high and the empty ones too low, so the real gap may be much wider than r²SCAN's.", "r²SCAN can choose the wrong magnetic order, or give one to a crystal that really has none."], "caution": "Some of these results are doubtful; see the notes after them.", "values": {"refractive_index_at_long_wavelengths": 3.33, "electronic_permittivity": 11.1, "refractive_index_at_589_nm": 2.83, "refractive_index_at_589_nm_by_polarisation": {"along a": 3.08, "along b": 2.64, "along c": 2.75}, "birefringence_at_long_wavelengths": 0.148, "birefringence_at_589_nm": 0.432, "abbe_number": null, "onset_of_direct_absorption_at_1_per_μm_eV": 1.39, "onset_above_band_gap_eV": 0.1, "onset_of_direct_absorption_at_10_per_μm_eV": 1.46, "direct_absorption_at_589_nm_per_μm": 2.9, "efficiency_of_an_ideal_solar_cell_0.5_μm_thick_by_direct_absorption_percent": 29.9}, "structure": {"cell": {"a": 4.69, "b": 6.535, "c": 13.709}, "sites": [["Ce", "4i", 0, 0, 0.3348], ["U", "2a", 0, 0, 0], ["S", "4h", 0, 0.2568, 0.5], ["S", "8l", 0, 0.2492, 0.1641]], "relaxed_in": "r²SCAN", "starting_structure": "a calculated one from the Alexandria database"}, "ground_state": {"method": "r²SCAN", "program": "dft", "energy_above_hull_meV_per_atom": 41, "magnetic_order": "antiferromagnetic"}, "notes_on_the_results": {"notes": ["Every transition is moved up by 1.03 eV, which makes the least direct gap 1.37 eV, as in HSE06. The band gap in HSE06 is 1.30 eV, and without phonons nothing is absorbed between the two.", "The transition across r²SCAN's least direct gap is weak: its Kane energy 2|p|²/m is 0.04 eV, as a mean over polarisations (0.00 along a, 0.00 along b and 0.11 along c). No transition at that point up to 3.0 eV higher has a mean Kane energy of 1 eV. But absorption is strong just above that gap, so the transition across the least direct gap doesn't describe the edge.", "The polarisations' onsets lie close together: their spread, from where one reaches 1 per μm to where all do, is 0.04 eV.", "Up to 8 eV, the mean ε₂, smoothed by 0.1 eV, has peaks of 15 at 1.6 eV, 13 at 2.8 eV, 8.6 at 3.9 eV and 6.4 at 5.6 eV.", "Light of 589 nm lies above the direct gap, so the index there is the real part of a complex one, which we haven't tested and which can change fast with the wavelength. The mean index rises by 2.0809 from 656 to 486 nm, for an Abbe number of 0.9, which doesn't count, since the crystal absorbs at or near those wavelengths.", "Sunlight (AM1.5G) offers 35.9 mA/cm² above the band gap of 1.30 eV, of which a film 500 nm thick on a mirror, with no reflection at its front, absorbs 32.6 by direct transitions. With only the radiative loss of a perfect absorber with that gap, a film's efficiency would be 29.9%. That is as uncertain as the absorption near the edge.", "The shift exceeds the gap that it corrects, so the strength of the absorption near the edge is uncertain. Where that absorption is strong, the index is uncertain too, even at long wavelengths. In a magnet one shift for all transitions is crude, and those within an ion's own shell, which colour many such crystals, are missing. With uranium, spin–orbit coupling could lower the edge by anything from almost nothing to about 1.2 eV, and no value from this spectrum is corrected for that. If p, d or f levels of uranium form a band edge, spin–orbit coupling mixes them, which can brighten a weak or forbidden transition, though not one that parity forbids. r²SCAN misplaces the f levels of Ce and uranium, so the transitions from or to them are unreliable.", "The order of its spins splits polarisations that the given structure makes alike, so the spread of the onsets is unsure, and the birefringence may owe something to that order.", "The remaining notes are on the crystal's structure and ground state.", "Relaxing the crystal in its magnetic order failed or led to another order, so its structure is not its own minimum.", "Its Ce comes out tetravalent, with no moment, which is doubtful in a compound without N, O, F or Cl: in our tests Ce was trivalent in all 30 such compounds that had a gap and a measured structure, though most of their formulas ask for that. So the real crystal, if it exists, may have moments on Ce, and then a narrower gap or none, whatever the method's usual error."]}, "run_times": {"this_property": ["HSE06 single point with band energies, with its SCF unconverged, 2 runs (18 atoms, 3×3×3 k-mesh, bands at 8 k-points, spin-polarised): 73 s to 4.1 min each on 16 vCPUs.", "PBEsol+U single point, 2 runs (18 atoms, 8 k-points, spin-polarised): 15 to 98 s each on 4 vCPUs (AMD EPYC).", "PBEsol+U search for the lowest filling of the orbitals (18 atoms, 8 k-points, spin-polarised, light settings): 2.7 min on 4 vCPUs (Intel Xeon).", "HSE06 single point with band energies (18 atoms, 3×3×3 k-mesh, bands at 8 k-points, spin-polarised): 54 min on 16 vCPUs (Intel Xeon).", "r²SCAN single point with independent-particle optics, 2 runs (18 atoms, 96 k-points, spin-polarised): 3.3 min (1 k-point for the optics, 95 empty bands) and 25 min (150 empty bands, k·p interpolation between the k-points) on 16 vCPUs (AMD EPYC).", "Together these used 24 vCPU-hours."]}}